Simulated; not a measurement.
{"formula": "Ti2InC", "space_group": "P6_3/mmc", "property": "the optical frequencies, with the atoms that move in each", "method": {"name": "lattice dynamics at Γ, starting from the crystal as relaxed in r²SCAN+D3", "program": "our DFT code", "run_in": "r²SCAN+D3", "as_run": ["Our DFT code calculated the vibrations at Γ by perturbation theory in r²SCAN+D3, for the relaxed crystal."], "in_general": "The harmonic frequencies at the zone centre of the primitive cell are calculated in the ground state's own method and magnetic order, for a metal or an insulator. They leave out the longitudinal shift, anharmonicity and the rest of the zone, so they can't show that a crystal is stable. Against 15 or more crystals' measurements, r²SCAN's and HSE06's highest frequency was typically 2 or 3% off, more if soft. Our DFT code gives the force constants, or VASP the forces on displaced atoms, from which our own scripts take them. The scripts impose the crystal's symmetry and the acoustic sum rule, and find the modes."}, "notes": ["Our DFT code calculated the vibrations at Γ by perturbation theory in r²SCAN+D3, for the relaxed crystal."], "structure": {"cell": {"a": 3.115, "c": 14.05}, "sites": [["Ti", "4f", "1/3", "2/3", 0.579], ["In", "2c", "1/3", "2/3", 0.25], ["C", "2a", 0, 0, 0]], "relaxed_in": "r²SCAN+D3", "starting_structure": "a calculated one from the Materials Project"}, "values": {"lowest_optical_vibration_at_Γ_in_cm⁻¹": 69, "highest_vibration_at_Γ_without_the_longitudinal_shift_in_cm⁻¹": 644}, "notes_on_the_results": {"notes": ["Optical vibrations at Γ in cm⁻¹, each with the element that has the largest share of its kinetic energy: 69 (×2, 100% In), 89 (×2, 89% Ti), 103 (×2, 48% In), 133 (98% In), 152 (90% Ti), 206 (48% In), 265 (×2, 100% Ti), 269 (×2, 100% Ti), 376 (100% Ti), 387 (98% Ti), 589 (89% C), 599 (90% C), 642 (×2, 89% C), 644 (×2, 89% C).", "Each element's frequency in cm⁻¹, if one of its atoms moved in every primitive cell, all in step, with the other atoms held, as a root mean square over sites and directions: Ti 272, In 102 and C 594. That leaves out the forces between an atom and its own copies, the nearest 3.1 Å away, so an atom that moved alone could be far faster. The root mean square of all the frequencies at Γ, with the three acoustic ones as zero, is 357 cm⁻¹."]}, "run_times": {"this_calculation": ["Our DFT code, r²SCAN+D3 DFPT Γ-point phonons with their ground state (8 atoms, 1,024 k-points): 2.8 min on 16 vCPUs (AMD EPYC)."]}}